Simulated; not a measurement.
{"formula": "Sr2Au2Sb", "space_group": "C2/m", "property": "plasma frequency and Fermi velocity", "method": {"name": "r²SCAN+rVV10", "program": "The DFT code and BoltzTraP2 26.3.1", "known_error": "In our tests on 28 metals, its plasma frequencies missed the measured ones by 13% in the median and were mostly too high, most of all in the magnets Fe and FeSn, at 1.7 and 2.6 times the measured."}, "notes": ["BoltzTraP2 interpolated the bands from 238 irreducible k-points. The sums over the Fermi surface are at 300 K, without spin–orbit coupling. The plasma frequency is Drude's, unscreened. All electrons are taken to have one mean free path λ, which isn't calculated. Correlations that make electrons heavier are left out."], "values": {"plasma_frequency_eV": 2.29, "rms_fermi_velocity_1e5_m_per_s": 4.05, "resistivity_times_mean_free_path_1e-16_ohm_m2": 41.8, "lowest_plasma_frequency_eV": 1.24, "highest_plasma_frequency_eV": 2.97, "resistivity_times_mean_free_path_along_best_axis_1e-16_ohm_m2": 27.5, "resistivity_times_mean_free_path_along_worst_axis_1e-16_ohm_m2": 98.7}, "structure": {"cell": {"a": 11.661, "b": 4.574, "c": 12.141, "beta": 117.43}, "sites": [["Sr", "4i", 0.0482, 0, 0.3622], ["Sr", "4i", 0.1941, 0, 0.1005], ["Au", "4i", 0.3726, 0, 0.4153], ["Au", "4i", 0.4738, 0, 0.1062], ["Sb", "4i", 0.2645, 0, 0.6833]], "relaxed_in": "r²SCAN+rVV10", "starting_structure": "a calculated one from the Alexandria database"}, "ground_state": {"method": "r²SCAN+rVV10", "program": "dft", "energy_above_hull_meV_per_atom": 96, "magnetic_order": "none"}, "notes_on_the_results": {"notes": ["The plasma frequency is 2.97 eV along b, 2.33 at 13° from [101] and 1.24 at 10° from [10−1], with a root mean square of 2.29. On their own k-mesh, these sums have 0.35 states per eV and atom at the Fermi level.", "The resistivity times λ is 27.5 × 10⁻¹⁶ Ω m² along b, 39.4 at 13° from [101] and 98.7 at 10° from [10−1], with a harmonic mean of 41.8."]}, "run_times": {"this_property": ["r²SCAN+rVV10 single point with band energies, 3 runs (10 atoms, 200 k-points): from 12 s (bands at 82 k-points) to 47 s (bands at 238 k-points) on 16 vCPUs, summing to 82 s.", "BoltzTraP2, band interpolation and Boltzmann transport, 2 runs (10 atoms, 4 bands): 2 s (82 irreducible k-points) and 2 s (238 irreducible k-points) on 4 vCPUs (AMD EPYC).", "Together these used 22 vCPU-minutes."]}}